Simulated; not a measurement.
{"formula": "ScMn7Fe5", "space_group": "Cm", "property": "orbital make-up of the electronic states", "method": {"name": "r²SCAN, with Löwdin's projections of the states", "program": "our DFT code", "known_error": "In our tests on 61 crystals, our DFT code and VASP agreed within 0.05 eV on a centre and 1 point on a share nine times in ten, but another choice of orbitals often changes a share by 10 to 60% of itself, and typically moves a centre by 0.1 eV, or by 0.3 for an early metal's d and 0.7 for a metal's p."}, "notes": ["Our DFT code projects the states on free atoms' orbitals, made orthogonal by Löwdin's method, and our own script averages over energy, so counts and shares are approximate.", "A shell's centre is the mean energy of the middle 80% of its filled states, over all its element's atoms, and its marks are the means around their 10% and 90% points. Its count includes its share of the bonds, so a formally empty shell has one too.", "Energies are from the Fermi level, and states are counted down to −12 eV, or −17 for Sc 3d. A shell may have gaps between its marks, so its centre is a mean and needn't be a level. Weight in a distant band can pull a mark far out, and the centre too.", "Densities of states are of both spins, and are converged to about 5%, except beside narrow peaks and in dips. Those at the Fermi level are averaged over about 0.1 eV, so beside a steep edge they take in its tail.", "The rest of the states lies in shells that aren't named, such as most elements' outer s, or in no orbital, as between the atoms. Most metals' empty p shells aren't projected on, so their neighbours' counts and shares take in part of that weight.", "The d shell of Sc is wide enough to take in part of the neighbours' states, so its weight in the filled states and at the Fermi level can be too high.", "The remaining notes are on the crystal's structure and ground state.", "r²SCAN puts the magnetic metals Cr, Fe and Co too low in energy beside many of their compounds, so one that has been made can seem unstable, most of all where that element is among its competing phases.", "A non-collinear magnetic order, of which none was calculated, may be lower.", "r²SCAN can give a metal moments that are too large, or that the real one lacks, and can choose the wrong order.", "r²SCAN's large moments on Mn made several metals' volumes over 5% too large in our tests."], "structure": {"cell": {"a": 12.186, "b": 4.81, "c": 8.505, "beta": 133.85}, "sites": [["Sc", "2a", 0, 0, 0], ["Mn", "2a", 0.0279, 0, 0.6812], ["Mn", "2a", 0.0299, 0, 0.391], ["Mn", "2a", 0.3862, 0, 0.405], ["Mn", "2a", 0.5245, 0, 0.2378], ["Mn", "2a", 0.5265, 0, 0.8452], ["Mn", "2a", 0.6628, 0, 0.6815], ["Mn", "2a", 0.745, 0, 0.2612], ["Fe", "2a", 0.2994, 0, 0.8189], ["Fe", "4b", 0.2744, 0.2471, 0.0401], ["Fe", "4b", 0.2783, 0.2538, 0.5472]], "relaxed_in": "r²SCAN", "starting_structure": "a calculated one from the Alexandria database"}, "values": {"filled_shells": {"Sc 3d": {"electrons_per_atom": 1.9, "centre_eV": -1.93, "lower_mark_eV": -4.4, "upper_mark_eV": -0.4}, "Mn 3d": {"electrons_per_atom": 5.7, "centre_eV": -2.96, "lower_mark_eV": -4.5, "upper_mark_eV": -1.0}, "Fe 3d": {"electrons_per_atom": 6.8, "centre_eV": -2.47, "lower_mark_eV": -4.4, "upper_mark_eV": -0.8}}, "states_at_the_fermi_level_per_eV_per_atom": 0.59, "mean_states_per_eV_per_atom_in_ranges_from_the_fermi_level": {"−1.5 to 0 eV": 1.03, "−0.3 to 0 eV": 0.52, "0 to 0.3 eV": 0.72, "0 to 1.5 eV": 1.0}, "shares_at_the_fermi_level_percent": {"Mn 3d": 43, "Fe 3d": 31, "Sc 3d": 7, "the rest": 19}, "states_at_the_fermi_level_per_eV_per_atom_of_its_element": {"Sc 3d": 0.56, "Mn 3d": 0.47, "Fe 3d": 0.48}}, "ground_state": {"method": "r²SCAN", "program": "our DFT code", "energy_above_hull_meV_per_atom": 69, "magnetic_order": "ferrimagnetic"}, "notes_on_the_results": {"notes": ["Within 1.5 eV of the Fermi level the density of states, per eV and atom and averaged over about 0.1 eV, is highest (1.41) at −0.95 eV. Within 1.5 eV of the Fermi level it is lowest (0.51) at −0.10 eV.", "The remaining notes are on the crystal's structure and ground state.", "The crystal's relaxation began in space group Imm2 with 13 atoms in the primitive cell, and didn't keep that symmetry."]}, "run_times": {"this_property": ["Our DFT code, r²SCAN single point with density of states (13 atoms, 9×9×9 k-mesh, 16×16×16 k-mesh for the density of states, spin-polarised): 5.8 min on 16 vCPUs (AMD EPYC)."]}}